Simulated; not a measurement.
{"formula": "AlCrMoO6", "space_group": "P4_2nm", "property": "band gap and magnetic moments under pressure", "method": {"name": "r²SCAN+U (U = 1 eV on Cr and 2.7 eV on Mo), from cells of slightly less and more volume with the shape and atoms relaxed, at 0 K", "program": "dft", "known_error": "In our tests of r²SCAN on nine mostly stiff crystals without moments, the gap's dE/d ln V was on average 1.0 eV from the measured one and its dE/dP 7 meV per GPa, though a soft crystal's error per GPa can be many times that, and those tests say nothing of a magnet's slopes."}, "notes": ["The remaining notes are on the crystal's structure and ground state.", "In our tests on oxides, the gap in r²SCAN with a U missed measured ones by 0.5 eV on average, and was about as often too wide as too narrow.", "r²SCAN+U can choose the wrong magnetic order, or give one to a crystal that really has none."], "values": {"gap_slope_with_pressure_meV_per_GPa": -10.6, "gap_slope_with_log_volume_eV": 2.4, "least_direct_gap_slope_with_log_volume_eV": 2.39, "log_moment_slope_with_log_volume": 0.21, "hydrostatic_bulk_modulus_GPa": 228}, "structure": {"cell": {"a": 4.533, "c": 8.722}, "sites": [["Al", "2a", 0, 0, 0], ["Cr", "2a", 0, 0, 0.3298], ["Mo", "2a", 0, 0, 0.663], ["O", "4c", 0.191, 0.191, 0.8325], ["O", "4c", 0.1969, 0.1969, 0.1598], ["O", "4c", 0.2025, 0.2025, 0.5061]], "relaxed_in": "r²SCAN+U (U = 1 eV on Cr and 2.7 eV on Mo)", "starting_structure": "a calculated one from the Alexandria database"}, "ground_state": {"method": "r²SCAN+U", "program": "dft", "energy_above_hull_meV_per_atom": 33, "band_gap_eV": 1.31, "magnetic_order": "antiferromagnetic"}, "notes_on_the_results": {"notes": ["With 2% less and more volume (steps of 0.02 in ln V), and the shape and atoms relaxed, in the same magnetic order, the pressure changes by +4.78 and −4.34 GPa, which is a bulk modulus of 228 GPa. Each 1% of volume changes a by 0.37% and c by 0.26%.", "The r²SCAN+U gap changes by −49 meV when squeezed and by +48 meV when stretched, so dE/d ln V is 2.40 eV and dE/dP is −10.6 meV per GPa.", "The least direct gap changes by −48 meV when squeezed and by +47 meV when stretched, so its dE/d ln V is 2.39 eV and its dE/dP is −10.5 meV per GPa.", "The integral of the spin density's size, which is 0.35 μB per atom, changes by −0.42% when squeezed and by +0.42% when stretched, so d ln m/d ln V is 0.21."]}, "run_times": {"this_property": ["r²SCAN+U relaxation in a fixed cell, 5 runs (18 atoms, 192 k-points, spin-polarised): from 19 s (1 step) to 44 s (5 steps) on 16 vCPUs (AMD EPYC), summing to 2.6 min.", "r²SCAN+U single point with band energies, 3 runs (18 atoms, 192 k-points, bands at 45 k-points, spin-polarised): 19 to 23 s each on 16 vCPUs (AMD EPYC), summing to 61 s.", "Together these used 58 vCPU-minutes."]}}